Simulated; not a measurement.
{"material": "amorphous Bi₅₄Ti₂₇Zn₁₉ oxide", "family": "optical oxide films and glasses", "design": {"base": "Bi", "second": "Ti", "second_percent": 27, "third": "Zn", "third_percent": 19, "fourth": null, "fourth_percent": 0}, "nominal_atomic_percent": {"Bi": 21.26, "O": 60.63, "Ti": 10.63, "Zn": 7.48}, "method": "One cell of this glass, which learned potentials quenched from the melt and DFT then relaxed. One cell's values scatter about the glass's. Springs kept the hot anions from pairing. So fast a quench leaves more disorder than a real glass has, and the composition may really crystallise or unmix. VASP then calculated the cells in r²SCAN+rVV10 at one k-point, without spin. A cell counts as relaxed if no force is over 0.15 eV/Å. A learned potential proposes how the ions follow a strain or a field, and directions in which it slides are pinned. That can leave one cell's modulus a fifth too high. The moduli are Voigt's averages, an upper bound. Neighbours are counted within 1.32 times the cation's usual distance to its three nearest anions, and their means are over the cations. The mean bond length averages each kind of bond's median. The formation energy is from the elements' crystals and molecules, whose runs had their own cutoff and k-meshes, with no correction. The electrons' responses are plain r²SCAN's. ε∞ and the Born charges are from our DFT code, by perturbation theory on a 3×3×3 mesh, and the ions' part of κ from its r²SCAN+rVV10 forces at one k-point. For the charges and the ions' part, our DFT code first relaxed each cell's atoms and volume again, in r²SCAN+rVV10. ε∞, the other values and any relaxed structure shown are of the cells as VASP had relaxed them. The spectrum is VASP's, of independent electrons on a 2×2×2 mesh, with the empty bands raised by HSE06's shift. Tauc's line is fitted where α is 30,000 to 200,000 per cm, and no gap is given where it ends well below the cells' lowest transitions. The index is at 633 nm, from our DFT code's ε∞, with that spectrum's dispersion.", "check_against_measurements": {"summary": "Against measurements on dense films and bulk glasses of oxides and oxynitrides, this method's mean error, and its root-mean-square error in a change, were: density 1% low and 5% (45 cases); Young's modulus 18% low and 21% (29 cases); index 1% high and 3% (34 cases); dielectric constant κ 3% low and 37% (76 cases); Tauc gap 13% low and 23% (31 cases, and 1 with no value). Over amorphous materials of all sorts, they were 1% high and 2% for 50 bond lengths, and 1% high and 13% for 53 coordination numbers. No formation energy or thermal conductivity was compared. Those cases had ε∞, the Born charges and the forces from VASP, so the index and κ with our DFT code's haven't been compared with measurements.", "properties": {"density": {"bar": "met", "least_change_taken_as_resolved": "12%"}, "Young's modulus": {"bar": "missed, with an error in a change of 21% (23% among films), against a bar of 11% and 64% for predicting no change", "least_change_taken_as_resolved": "26%"}, "refractive index": {"bar": "missed, with an error in a change of 4.1% among films, against a bar of 3.5% and 19% for predicting no change", "least_change_taken_as_resolved": "7%"}, "dielectric constant κ": {"bar": "missed, with an error in a change of 37% (45% among films), against a bar of 15% and 90% for predicting no change", "least_change_taken_as_resolved": "57%"}, "Tauc gap": {"bar": "missed, with an error in a change of 23%, against a bar of 9% and 39% for predicting no change", "least_change_taken_as_resolved": "26%"}, "mean bond length": {"bar": "missed, with an error in a change of 2.7% among films, against a bar of 2% and 22% for predicting no change", "least_change_taken_as_resolved": "4%"}, "mean coordination number": {"bar": "missed, with an error in a change of 13% (15% among films), against a bar of 10% and 69% for predicting no change", "least_change_taken_as_resolved": "17%"}}}, "atoms_in_the_cell": {"Bi": 22, "O": 62, "Ti": 11, "Zn": 7}, "density_g_per_cm3": 7.143, "youngs_modulus_gpa": 60.826, "mean_coordination": 5.1, "mean_bond_length_angstrom": 2.148, "formation_energy_ev_per_atom": -1.987, "static_dielectric_constant": 29.105, "refractive_index": 2.369, "tauc_gap_ev": 3.474, "bulk_modulus_gpa": 58.181, "shear_modulus_gpa": 22.94, "electronic_dielectric_constant": 5.249, "hse06_gap_between_levels_at_gamma_ev": 3.51, "failures": [], "structure_from_the_learned_potential": {"cubic_cell_side_angstrom": 11.618, "positions_angstrom": {"Bi": [[6.066, 5.164, 9.085], [3.348, 2.522, 0.558], [9.173, 1.615, 3.206], [2.364, 4.079, 8.095], [1.302, 9.63, 5.07], [10.465, 2.346, 10.459], [9.637, 9.356, 2.981], [2.331, 8.451, 1.443], [4.404, 4.503, 5.363], [11.375, 8.865, 10.758], [9.84, 5.656, 9.03], [7.675, 3.659, 0.408], [1.727, 2.142, 4.827], [7.527, 6.431, 6.056], [4.191, 11.274, 2.785], [4.798, 1.622, 9.247], [0.193, 0.516, 7.623], [5.089, 9.475, 10.029], [9.372, 9.383, 7.619], [5.727, 10.07, 6.721], [7.935, 1.547, 7.772], [7.629, 11.59, 11.18]], "O": [[0.239, 1.047, 0.336], [1.7, 0.229, 6.248], [7.543, 8.189, 1.797], [4.954, 10.978, 4.979], [3.136, 5.558, 6.74], [2.205, 4.371, 4.452], [6.404, 11.328, 9.529], [1.83, 5.986, 9.039], [11.547, 5.913, 3.561], [1.221, 7.432, 11.444], [6.899, 5.339, 3.993], [2.162, 10.569, 3.166], [5.837, 10.046, 0.371], [9.33, 3.272, 7.743], [9.142, 4.197, 10.392], [8.964, 7.112, 3.727], [2.37, 7.897, 4.33], [8.649, 9.777, 10.838], [6.763, 7.706, 11.06], [2.398, 1.783, 10.279], [4.0, 8.063, 0.042], [8.631, 5.32, 1.567], [5.655, 0.692, 7.112], [9.628, 7.818, 6.292], [11.216, 8.56, 4.138], [2.507, 8.406, 7.323], [10.13, 8.483, 1.146], [1.252, 10.185, 0.402], [0.124, 3.095, 6.323], [9.026, 0.891, 9.63], [10.808, 10.552, 6.654], [6.092, 2.385, 4.986], [9.588, 5.27, 5.648], [5.993, 5.126, 6.954], [7.768, 10.071, 6.366], [2.901, 0.407, 0.99], [4.688, 3.825, 2.296], [0.562, 6.652, 5.996], [4.188, 3.889, 9.07], [6.69, 2.673, 8.994], [11.045, 11.026, 2.643], [3.372, 5.188, 0.162], [0.758, 11.104, 9.432], [7.524, 2.649, 2.359], [3.478, 10.847, 10.075], [4.724, 6.889, 9.025], [4.029, 6.072, 3.765], [3.567, 2.578, 6.369], [3.695, 1.379, 3.974], [9.236, 2.201, 0.515], [8.01, 6.273, 8.254], [9.644, 7.158, 10.545], [4.714, 8.829, 2.595], [11.51, 8.023, 8.538], [9.091, 2.158, 5.258], [5.375, 7.916, 5.891], [2.184, 6.161, 2.155], [10.488, 3.188, 3.057], [11.582, 4.332, 0.641], [1.212, 1.603, 2.719], [5.207, 2.026, 11.364], [5.791, 6.356, 1.67]], "Ti": [[1.989, 0.014, 10.712], [10.033, 3.49, 6.073], [8.449, 8.129, 11.574], [1.763, 6.07, 4.005], [1.246, 7.222, 7.696], [7.645, 6.38, 2.681], [4.824, 1.327, 5.567], [5.742, 8.306, 1.125], [4.175, 5.484, 1.941], [0.908, 0.006, 1.827], [10.582, 6.845, 5.017]], "Zn": [[3.353, 6.538, 10.357], [1.366, 5.537, 0.422], [4.368, 7.929, 4.267], [6.276, 3.507, 3.45], [0.173, 2.717, 1.6], [10.485, 4.989, 2.209], [4.116, 7.235, 7.234]]}}, "structure_relaxed_by_dft": {"cubic_cell_side_angstrom": 11.518, "positions_angstrom": {"Bi": [[5.965, 5.124, 9.075], [3.324, 2.559, 0.532], [9.058, 1.526, 3.157], [2.293, 3.938, 8.061], [1.289, 9.602, 5.067], [10.43, 2.393, 10.357], [9.507, 9.3, 2.988], [2.314, 8.398, 1.49], [4.355, 4.461, 5.336], [11.322, 8.845, 10.603], [9.739, 5.593, 8.887], [7.528, 3.594, 0.358], [1.697, 2.112, 4.745], [7.427, 6.417, 6.02], [4.224, 11.214, 2.724], [4.809, 1.549, 9.198], [0.272, 0.5, 7.637], [5.152, 9.307, 9.946], [9.319, 9.307, 7.603], [5.663, 9.975, 6.689], [7.896, 1.516, 7.692], [7.675, 11.503, 11.083]], "O": [[0.213, 1.036, 0.31], [1.787, 0.201, 6.246], [7.497, 8.144, 1.813], [4.925, 10.895, 4.925], [3.028, 5.485, 6.699], [2.155, 4.284, 4.369], [6.441, 11.24, 9.414], [1.704, 5.882, 8.953], [11.411, 5.874, 3.486], [1.328, 7.385, 11.251], [6.794, 5.294, 3.973], [2.18, 10.529, 3.129], [5.866, 10.009, 0.405], [9.274, 3.277, 7.665], [9.033, 4.174, 10.293], [8.841, 7.107, 3.733], [2.318, 7.853, 4.255], [8.664, 9.657, 10.694], [6.721, 7.653, 10.978], [2.358, 1.722, 10.082], [4.002, 8.046, 0.074], [8.512, 5.279, 1.554], [5.625, 0.691, 7.073], [9.552, 7.682, 6.314], [11.088, 8.506, 4.144], [2.451, 8.325, 7.186], [10.069, 8.414, 1.165], [1.23, 10.103, 0.429], [0.154, 3.087, 6.292], [9.066, 0.855, 9.509], [10.726, 10.508, 6.591], [6.06, 2.415, 5.024], [9.464, 5.192, 5.541], [5.871, 5.104, 6.936], [7.701, 9.918, 6.292], [2.922, 0.384, 0.901], [4.588, 3.779, 2.262], [0.565, 6.545, 5.879], [4.136, 3.833, 9.047], [6.678, 2.678, 8.955], [10.982, 11.033, 2.722], [3.321, 5.147, 0.157], [0.762, 10.839, 9.389], [7.382, 2.568, 2.309], [3.528, 10.728, 9.924], [4.609, 6.883, 9.001], [3.934, 6.028, 3.739], [3.507, 2.562, 6.338], [3.7, 1.426, 3.939], [9.135, 2.158, 0.491], [7.876, 6.275, 8.221], [9.602, 7.059, 10.466], [4.668, 8.82, 2.61], [11.395, 7.976, 8.397], [9.051, 2.027, 5.245], [5.328, 7.829, 5.853], [2.121, 6.131, 2.12], [10.387, 3.123, 3.063], [11.424, 4.273, 0.574], [1.38, 1.682, 2.573], [5.236, 2.028, 11.328], [5.721, 6.33, 1.68]], "Ti": [[2.058, 11.489, 10.613], [9.956, 3.435, 5.982], [8.443, 8.031, 11.487], [1.714, 6.015, 4.009], [1.214, 7.109, 7.578], [7.533, 6.328, 2.663], [4.782, 1.329, 5.541], [5.714, 8.291, 1.15], [4.092, 5.455, 1.917], [0.92, 0.036, 1.802], [10.445, 6.773, 4.948]], "Zn": [[3.16, 6.573, 10.277], [1.286, 5.512, 0.405], [4.301, 7.884, 4.25], [6.192, 3.465, 3.422], [0.123, 2.675, 1.582], [10.352, 4.929, 2.169], [4.057, 7.138, 7.178]]}}, "run_times": ["r²SCAN response to a field in our DFT code, 8 runs (102 to 104 atoms): 33 to 40 s each on one H100.", "r²SCAN+rVV10 relaxation in our DFT code, 4 runs (102 to 104 atoms): 91 to 183 s each on 8 vCPUs (AMD EPYC, Intel Xeon).", "r²SCAN+rVV10 force constants in our DFT code, along moves proposed by the learned potential PET-MAD-S 1.6, 4 runs (102 to 104 atoms): 148 to 554 s each on 8 vCPUs (AMD EPYC)."]}